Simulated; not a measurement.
{"formula": "YPd2Al", "space_group": "P6_3/mmc", "property": "plasma frequency and Fermi velocity", "method": {"name": "r²SCAN", "program": "The DFT code and BoltzTraP2 26.3.1", "known_error": "In our tests on 28 metals, its plasma frequencies missed the measured ones by 13% in the median and were mostly too high, most of all in the magnets Fe and FeSn, at 1.7 and 2.6 times the measured."}, "notes": ["BoltzTraP2 interpolated the bands from 728 irreducible k-points. The sums over the Fermi surface are at 300 K, without spin–orbit coupling. The plasma frequency is Drude's, unscreened. All electrons are taken to have one mean free path λ, which isn't calculated. Correlations that make electrons heavier are left out."], "caution": "The crystal's structure or ground state is in some doubt; see the notes after the results.", "values": {"plasma_frequency_eV": 5.17, "rms_fermi_velocity_1e5_m_per_s": 5.78, "resistivity_times_mean_free_path_1e-16_ohm_m2": 11.7, "lowest_plasma_frequency_eV": 4.35, "highest_plasma_frequency_eV": 5.53, "resistivity_times_mean_free_path_along_best_axis_1e-16_ohm_m2": 10.6, "resistivity_times_mean_free_path_along_worst_axis_1e-16_ohm_m2": 14.9}, "structure": {"cell": {"a": 4.343, "c": 9.171}, "sites": [["Y", "2c", "1/3", "2/3", 0.25], ["Pd", "4f", "1/3", "2/3", 0.5777], ["Al", "2a", 0, 0, 0]], "relaxed_in": "r²SCAN", "starting_structure": "a calculated one from the Materials Project"}, "ground_state": {"method": "r²SCAN", "program": "dft", "energy_above_hull_meV_per_atom": 0, "magnetic_order": "none"}, "notes_on_the_results": {"notes": ["The plasma frequency is 5.53 eV in the ab plane and 4.35 along c, with a root mean square of 5.17.", "The resistivity times λ is 10.6 × 10⁻¹⁶ Ω m² in the ab plane and 14.9 along c, with a harmonic mean of 11.7.", "The remaining notes are on the crystal's structure and ground state.", "Learned potentials relaxed some other structures of this formula and put them higher, and DFT didn't calculate them, so one may still be lower."]}, "run_times": {"this_property": ["r²SCAN single point with band energies, 2 runs (8 atoms, 405 k-points): 8 s (bands at 48 k-points) and 12 s (bands at 108 k-points) on 4 vCPUs (AMD EPYC).", "r²SCAN single point with band energies, 5 runs (8 atoms, 405 k-points): from 5 s (bands at 288 k-points) to 27 s (bands at 728 k-points) on 16 vCPUs, summing to 64 s.", "BoltzTraP2, band interpolation and Boltzmann transport, 4 runs (8 atoms, 5 bands): from 7 s (288 irreducible k-points) to 9 s (728 irreducible k-points) on 4 vCPUs (Intel Xeon), summing to 32 s.", "Together these used 21 vCPU-minutes."]}}